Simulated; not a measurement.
{"material": "amorphous Si₇₈Al₂₂ oxide", "family": "silicate glasses and oxynitrides", "design": {"base": "Si", "second": "Al", "second_percent": 22, "third": null, "third_percent": 0, "fourth": null, "fourth_percent": 0, "nitrogen": 0}, "nominal_atomic_percent": {"Al": 7.61, "O": 65.4, "Si": 26.99}, "method": "One cell of this glass, which learned potentials quenched from the melt and DFT then relaxed. One cell's values scatter about the glass's. Springs kept the hot anions from pairing. So fast a quench leaves more disorder than a real glass has, and the composition may really crystallise or unmix. VASP then calculated the cells in r²SCAN+rVV10 at one k-point, without spin. A cell counts as relaxed if no force is over 0.15 eV/Å. A learned potential proposes how the ions follow a strain or a field, and directions in which it slides are pinned. That can leave one cell's modulus a fifth too high. The moduli are Voigt's averages, an upper bound. Neighbours are counted within 1.32 times the cation's usual distance to its three nearest anions, and their means are over the cations. The mean bond length averages each kind of bond's median. The formation energy is from the elements' crystals and molecules, whose runs had their own cutoff and k-meshes, with no correction. The electrons' responses are plain r²SCAN's. The spectrum is of independent electrons on a finer mesh, with the empty bands raised by HSE06's shift. Tauc's line is fitted where α is 30,000 to 200,000 per cm, and no gap is given where it ends well below the cells' lowest transitions. The index is at 633 nm, from ε∞ in a finite field, with that spectrum's dispersion.", "check_against_measurements": {"summary": "Against measurements on dense films and bulk glasses of oxides and oxynitrides, this method's mean error, and its root-mean-square error in a change, were: density 1% low and 5% (45 cases); Young's modulus 18% low and 21% (29 cases); index 1% high and 3% (34 cases); dielectric constant κ 3% low and 37% (76 cases); Tauc gap 13% low and 23% (31 cases, and 1 with no value). Over amorphous materials of all sorts, they were 1% high and 2% for 50 bond lengths, and 1% high and 13% for 53 coordination numbers. No formation energy or thermal conductivity was compared.", "properties": {"density": {"bar": "met", "least_change_taken_as_resolved": "12%"}, "Young's modulus": {"bar": "missed, with an error in a change of 21% (23% among films), against a bar of 11% and 64% for predicting no change", "least_change_taken_as_resolved": "26%"}, "refractive index": {"bar": "missed, with an error in a change of 4.1% among films, against a bar of 3.5% and 19% for predicting no change", "least_change_taken_as_resolved": "7%"}, "dielectric constant κ": {"bar": "missed, with an error in a change of 37% (45% among films), against a bar of 15% and 90% for predicting no change", "least_change_taken_as_resolved": "57%"}, "Tauc gap": {"bar": "missed, with an error in a change of 23%, against a bar of 9% and 39% for predicting no change", "least_change_taken_as_resolved": "26%"}, "mean bond length": {"bar": "missed, with an error in a change of 2.7% among films, against a bar of 2% and 22% for predicting no change", "least_change_taken_as_resolved": "4%"}, "mean coordination number": {"bar": "missed, with an error in a change of 13% (15% among films), against a bar of 10% and 69% for predicting no change", "least_change_taken_as_resolved": "17%"}}}, "atoms_in_the_cell": {"Al": 8, "O": 68, "Si": 28}, "density_g_per_cm3": 2.308, "youngs_modulus_gpa": 68.742, "mean_coordination": 3.944, "mean_bond_length_angstrom": 1.64, "formation_energy_ev_per_atom": -2.981, "static_dielectric_constant": 4.203, "refractive_index": 1.49, "tauc_gap_ev": 6.59, "bulk_modulus_gpa": 42.414, "shear_modulus_gpa": 27.946, "electronic_dielectric_constant": 2.197, "hse06_gap_between_levels_at_gamma_ev": 6.164, "failures": [], "structure_from_the_learned_potential": {"cubic_cell_side_angstrom": 11.601, "positions_angstrom": {"Al": [[9.676, 3.39, 8.49], [3.318, 3.989, 10.006], [6.148, 6.796, 1.666], [10.623, 6.215, 9.749], [11.269, 1.61, 4.347], [6.073, 1.234, 6.462], [5.066, 9.938, 7.143], [0.76, 6.033, 2.9]], "O": [[3.907, 1.887, 3.083], [0.575, 1.015, 11.23], [7.636, 1.348, 5.735], [5.75, 6.163, 10.482], [3.781, 1.243, 9.666], [11.389, 3.374, 0.605], [2.54, 11.539, 2.097], [2.684, 9.005, 1.555], [7.226, 3.873, 10.421], [10.059, 5.075, 8.134], [1.574, 8.559, 5.983], [8.538, 7.784, 4.949], [1.277, 1.466, 3.823], [2.008, 2.378, 1.407], [4.146, 8.589, 6.665], [6.323, 2.841, 2.677], [10.223, 5.53, 11.31], [1.844, 3.265, 10.521], [9.415, 9.093, 0.275], [2.713, 3.685, 5.855], [10.807, 9.242, 5.126], [7.623, 1.247, 11.056], [0.682, 5.902, 9.41], [5.0, 2.554, 6.27], [5.23, 11.213, 5.85], [4.092, 10.041, 3.619], [3.668, 3.796, 8.327], [0.572, 5.016, 6.526], [4.672, 3.856, 11.113], [1.526, 5.021, 4.042], [9.505, 2.81, 10.059], [8.252, 4.496, 3.245], [0.528, 7.519, 3.678], [3.17, 5.97, 10.287], [9.022, 9.099, 7.126], [7.335, 10.605, 0.887], [1.393, 0.021, 8.92], [8.44, 3.139, 1.001], [2.156, 10.463, 11.058], [7.004, 7.95, 0.692], [10.213, 7.864, 9.65], [5.728, 11.178, 10.488], [10.512, 7.104, 6.585], [6.522, 9.464, 4.484], [2.758, 1.519, 7.229], [6.566, 7.089, 3.301], [2.846, 6.305, 6.062], [5.981, 0.328, 3.51], [2.38, 7.635, 8.337], [8.835, 11.599, 7.568], [1.531, 7.948, 10.873], [8.644, 9.977, 9.566], [4.507, 6.609, 1.09], [9.894, 4.981, 5.233], [6.622, 5.002, 1.135], [5.536, 0.976, 1.058], [1.441, 9.928, 3.774], [10.302, 0.701, 5.405], [6.111, 1.032, 8.224], [10.366, 2.889, 3.699], [4.007, 8.412, 10.878], [11.174, 10.296, 10.333], [8.352, 8.997, 2.667], [6.638, 9.914, 7.836], [10.641, 5.209, 2.543], [4.058, 10.948, 8.314], [0.937, 5.774, 1.18], [9.592, 2.485, 7.105]], "Si": [[11.181, 4.956, 0.863], [0.864, 11.237, 10.432], [9.079, 1.1, 6.403], [1.932, 5.047, 5.586], [5.438, 10.635, 4.301], [6.593, 0.18, 0.118], [4.386, 6.843, 11.114], [2.694, 10.095, 2.773], [9.889, 9.273, 10.335], [2.597, 8.99, 11.532], [2.765, 7.774, 6.751], [8.24, 2.73, 11.033], [2.393, 1.453, 2.655], [7.477, 8.298, 3.843], [9.707, 8.35, 5.913], [8.217, 10.168, 8.015], [1.877, 6.896, 9.672], [3.611, 2.943, 6.96], [1.076, 2.507, 0.096], [5.396, 1.517, 2.581], [6.022, 4.683, 11.123], [5.119, 0.362, 9.249], [9.795, 4.365, 3.728], [8.017, 9.131, 1.085], [0.69, 8.778, 4.64], [10.66, 5.523, 6.567], [7.42, 3.821, 2.06], [2.827, 0.569, 8.498]]}}, "structure_relaxed_by_dft": {"cubic_cell_side_angstrom": 11.456, "positions_angstrom": {"Al": [[9.626, 3.307, 8.392], [3.277, 3.91, 9.817], [6.036, 6.655, 1.674], [10.41, 6.107, 9.613], [11.121, 1.576, 4.277], [6.017, 1.214, 6.394], [4.992, 9.809, 7.091], [0.737, 6.015, 2.79]], "O": [[3.883, 1.904, 3.113], [0.564, 0.997, 11.149], [7.573, 1.266, 5.661], [5.719, 6.065, 10.28], [3.677, 1.282, 9.545], [11.223, 3.322, 0.627], [2.575, 11.452, 2.001], [2.674, 8.906, 1.51], [7.217, 3.779, 10.252], [9.898, 5.01, 8.052], [1.576, 8.55, 5.861], [8.402, 7.616, 5.003], [1.257, 1.485, 3.73], [2.07, 2.445, 1.347], [4.124, 8.442, 6.595], [6.286, 2.813, 2.724], [9.968, 5.424, 11.16], [1.771, 3.237, 10.311], [9.342, 8.952, 0.373], [2.704, 3.616, 5.647], [10.619, 9.165, 5.058], [7.582, 1.164, 10.921], [0.617, 5.78, 9.317], [4.998, 2.551, 6.119], [5.132, 11.091, 5.817], [4.003, 9.904, 3.609], [3.615, 3.781, 8.134], [0.582, 4.887, 6.454], [4.644, 3.752, 10.902], [1.443, 4.958, 3.918], [9.499, 2.685, 9.945], [8.135, 4.522, 3.209], [0.513, 7.48, 3.593], [3.133, 5.866, 10.1], [8.926, 9.007, 7.122], [7.22, 10.437, 0.954], [1.295, 0.091, 8.77], [8.377, 3.061, 1.016], [2.187, 10.358, 10.842], [6.922, 7.799, 0.722], [10.045, 7.761, 9.54], [5.608, 11.023, 10.396], [10.472, 7.047, 6.562], [6.408, 9.299, 4.528], [2.744, 1.493, 7.055], [6.421, 6.943, 3.318], [2.784, 6.241, 5.903], [5.936, 0.285, 3.477], [2.274, 7.526, 8.189], [8.768, 0.045, 7.581], [1.513, 7.849, 10.725], [8.491, 9.875, 9.568], [4.422, 6.479, 1.038], [9.758, 4.973, 5.188], [6.543, 4.909, 1.087], [5.48, 1.006, 1.06], [1.347, 9.909, 3.655], [10.215, 0.611, 5.333], [6.017, 1.069, 8.158], [10.188, 2.854, 3.68], [4.002, 8.309, 10.68], [11.04, 10.153, 10.237], [8.245, 8.829, 2.73], [6.545, 9.833, 7.801], [10.49, 5.18, 2.497], [3.963, 10.811, 8.235], [0.889, 5.746, 1.074], [9.55, 2.47, 6.968]], "Si": [[10.987, 4.905, 0.831], [0.851, 11.116, 10.296], [9.015, 1.057, 6.333], [1.893, 4.966, 5.445], [5.353, 10.484, 4.288], [6.515, 0.153, 0.147], [4.352, 6.732, 10.916], [2.647, 10.014, 2.706], [9.759, 9.147, 10.275], [2.599, 8.888, 11.343], [2.711, 7.686, 6.627], [8.216, 2.639, 10.902], [2.397, 1.498, 2.596], [7.35, 8.124, 3.888], [9.589, 8.249, 5.905], [8.119, 10.076, 8.006], [1.814, 6.779, 9.534], [3.592, 2.915, 6.778], [1.067, 2.504, 0.083], [5.354, 1.508, 2.594], [5.99, 4.585, 10.922], [5.018, 0.382, 9.168], [9.666, 4.348, 3.698], [7.925, 8.977, 1.148], [0.647, 8.746, 4.546], [10.548, 5.458, 6.516], [7.35, 3.775, 2.043], [2.75, 0.589, 8.356]]}}, "run_times": ["melt and quench on the learned potential PET-MAD-S 1.6, 2 runs (101 to 104 atoms): 3,274 to 3,720 s each on 4 vCPUs (Intel Xeon).", "r²SCAN+rVV10 relaxation in VASP, 6 runs (101 to 104 atoms): 225 to 570 s each on 16 vCPUs (AMD EPYC, Intel Xeon).", "r²SCAN response to a field in VASP, 4 runs (101 to 104 atoms): 794 to 2,216 s each on 16 vCPUs (AMD EPYC, Intel Xeon).", "r²SCAN response to a field in VASP (again, by damped steps, as the Born charges had missed their sum rule), 3 runs (101 to 104 atoms): 963 to 2,648 s each on 16 vCPUs (AMD EPYC, Intel Xeon).", "r²SCAN+rVV10 force constants in VASP, 4 runs (101 to 104 atoms): 463 to 755 s each on 16 vCPUs (AMD EPYC, Intel Xeon).", "r²SCAN+rVV10 elastic constants in VASP, 6 runs (101 to 104 atoms): 578 to 1,223 s each on 16 vCPUs (AMD EPYC, Intel Xeon).", "HSE06 levels in VASP, 4 runs (101 to 104 atoms): 112 to 204 s each on 16 vCPUs (AMD EPYC, Intel Xeon).", "r²SCAN optical spectrum in VASP, 4 runs (101 to 104 atoms): 370 to 792 s each on 16 vCPUs (AMD EPYC, Intel Xeon).", "melt and quench on the learned potential PET-MAD-S 1.6 (with VASP's single points, to correct its pressure), 4 runs (101 to 104 atoms): 5,660 to 9,640 s each on 4 vCPUs (AMD EPYC)."]}